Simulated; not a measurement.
{"material": "amorphous SiO₂/largely crystalline HfO₂ with an oxide layer of 50% Al and 50% Dy, at 3.6×10¹⁴ cations/cm²", "family": "thinner and thicker dipole layers between amorphous silica and largely crystalline hafnia", "design": {"dopant": "Al", "codopant": "Dy", "share": 50, "cations": 4}, "added_cations_1e14_per_cm2": {"Al": 1.81, "Dy": 1.81}, "method": "Learned potentials made this structure. NEP89 quenched the two films, and PET-MAD relaxed them, and then, with every mass set to 25 u, melted the middle of the stack at 5000 K, held it at 3200 K for 4.5 ps, cooled it to 1400 K in 9 ps and then to 100 K, and relaxed it. r²SCAN in our DFT code at 500 eV (PAW, Γ point, dipole correction) then relaxed it for up to 12 steps, towards 0.12 eV/Å. Atoms tagged 0 stayed where the potentials put them, and those tagged 2 moved as one body. The undoped stacks' and crystalline oxides' values were calculated beforehand in our DFT code, with the same PAW files. A threshold shift is the vacuum step of a blank, which is the same stack with a layer of HfO₂, less this stack's. The learned potential is poor for open 4f shells, so it melted Y in place of Dy, and only the DFT relaxation tells the two apart. There Dy is trivalent, with its 4f electrons held in the core, so their levels are left out of the gap. The blank's layer has as many cations as this one. What HSE06 adds to the blank is taken from a blank with eight. No cell was tested for whether bonds still join the silica to the hafnia.", "check_against_measurements": "At this dose the method failed its check. With La, Al and Y, mean shifts from the blank were 0.165 V off, where predicting no shift gives 0.166, though the three came out in the measured order. From the stack with no layer, which wasn't the check's zero, they were 0.05 V off. The measured values were interpolated or scaled from other doses, and the other elements and quantities are unchecked at this one. Measured with Al alone, in other stacks: +40 mV for each 10¹⁴/cm² (Suarez-Segovia et al., IEEE Electron Device Letters), and +0.12 V for 0.56 nm of its oxide (Zheng et al., IEEE Transactions on Electron Devices, 2022). Measured with Dy alone, in other stacks: about −0.25 V from a 1 nm cap, of which an unknown share reached the interface (Van Elshocht et al., Journal of Vacuum Science and Technology B 27, 209, 2009).", "limits": "There is no silicon channel, gate metal or fixed charge, and the layer was put at the interface by hand. The potentials have no explicit long-range electrostatics. PET-MAD's energies favour large dipoles more than r²SCAN's do, so it probably exaggerates differences between layers. The slab's free faces can set its gap. The melt's height is fixed by an assumed volume for each oxide, which the added thickness mostly repeats.", "note": "This is one small glass. Its step scatters from glass to glass by 0.6 to 1.2 V, depending on the layer, so only the mean of many is a prediction. A state's shares are as our DFT code divides it among the atoms, and another division would give other shares.", "caution": "Some of these results are doubtful; see the notes after them.", "zero_of_the_shifts": "The blank only adds HfO₂ to HfO₂, which should shift nothing, yet its vacuum step lies 0.21 ± 0.05 V from that of the stack with no layer, for an unknown cause. So the zero of these shifts is unsure by about that much, and those from the blank were mostly more negative than the measured ones. This layer's mean shift is negative from the blank and positive from the stack with no layer, so the calculation doesn't show which way it moves a threshold.", "threshold_shift_of_all_cells_V": {"mean": -0.112, "standard_error": 0.088, "cells": 124, "mean_from_the_stack_with_no_layer": 0.103}, "r2SCAN": {"vacuum_step_hafnia_less_silica_eV": -2.53, "slab_gap_eV": 3.437, "highest_filled_state_shares": {"O": 0.96, "Si": 0.04, "Hf": 0.0, "Dy": 0.0, "Al": 0.0}, "lowest_empty_state_shares": {"O": 0.4, "Si": 0.0, "Hf": 0.6, "Dy": 0.0, "Al": 0.0}, "threshold_shift_V": 1.342, "largest_force_left_eV_per_angstrom": 0.093, "dopants": {"Al": {"effective_coordination_number": 4.27, "oxygen_bond_angstrom": 1.792, "share_of_its_oxygens_on_Si": 0.67, "share_of_its_oxygens_on_Hf": 0.56}, "Dy": {"effective_coordination_number": 4.03, "oxygen_bond_angstrom": 2.218, "share_of_its_oxygens_on_Si": 0.6, "share_of_its_oxygens_on_Hf": 0.4}}, "Si_O_Si_bridges": 43, "oxygens_on_one_Si": 11, "O_O_bonds": 0}, "structure_from_the_learned_potentials": {"cell_angstrom": [10.5, 10.5, 28.0], "elements": "O O O O O O Si O O O O O Si Si O O Si O O Si O O Si Si O O O Si O Si Si O O O O O Si O O O Si O O Si Si Si O Si Si Si Si Si O O Si Si O O O O O Si O O Si O O O O O O O Hf O Hf Hf O Hf Hf Hf O Hf O O O O O O O Hf Hf O Hf Hf O O O O Hf O O O Hf O O O O Hf O O O O O Hf O O O Hf Hf Hf O Hf O O O Hf Hf O O O O O O O O O O Hf Hf O O O Hf O Dy O O O O Dy O Al O Al", "tags": "1101110100001111010000111111010101100110101000101111100111111001100000012111212122221221212121112122112121121112211121111222212211221222212111221111111111", "positions_angstrom": [[8.662, 5.261, 10.104], [4.762, 9.705, 13.113], [5.738, 10.232, 6.407], [7.25, 5.207, 13.094], [1.95, 5.195, 12.918], [4.75, 2.3, 10.032], [6.43, 6.566, 7.636], [0.508, 7.053, 9.674], [1.25, 0.537, 7.521], [0.655, 1.933, 5.4], [3.642, 8.702, 6.846], [6.142, 5.999, 9.157], [5.719, 5.836, 12.891], [4.002, 6.99, 10.723], [10.024, 1.341, 9.219], [5.465, 6.733, 14.216], [0.728, 7.141, 8.037], [2.2, 1.756, 9.583], [9.621, 7.134, 5.49], [8.644, 1.46, 8.375], [10.139, 5.967, 7.794], [3.02, 0.403, 5.728], [2.171, 4.64, 11.421], [8.604, 1.162, 13.79], [9.846, 6.755, 11.923], [7.293, 0.184, 13.65], [0.596, 3.42, 14.392], [1.103, 4.953, 14.243], [0.461, 9.756, 5.295], [9.901, 7.329, 13.441], [0.999, 1.764, 8.557], [3.225, 8.117, 11.602], [2.16, 6.698, 7.384], [0.431, 8.581, 13.623], [8.18, 2.664, 13.277], [4.944, 6.432, 6.921], [1.363, 0.512, 5.904], [7.785, 2.93, 9.053], [0.669, 4.656, 10.759], [7.773, 0.113, 8.149], [3.718, 1.138, 9.671], [8.379, 9.39, 5.978], [10.464, 6.095, 14.357], [7.14, 9.61, 7.035], [4.124, 10.233, 6.785], [3.674, 7.267, 7.556], [6.197, 4.03, 10.892], [10.28, 2.947, 6.385], [0.834, 10.148, 13.667], [7.517, 3.954, 14.106], [3.474, 9.632, 12.09], [7.27, 4.422, 9.74], [2.187, 5.17, 15.43], [0.056, 8.493, 7.441], [9.87, 8.713, 5.988], [4.793, 3.232, 11.445], [1.414, 0.169, 15.109], [2.11, 10.302, 12.679], [3.107, 5.663, 10.632], [8.488, 7.792, 14.038], [5.066, 2.111, 12.657], [9.252, 5.818, 6.438], [8.962, 2.128, 6.923], [5.399, 6.748, 11.559], [10.124, 5.924, 10.553], [9.746, 4.379, 5.794], [3.961, 7.389, 9.151], [6.796, 8.162, 7.699], [7.65, 5.815, 6.843], [4.055, 0.388, 8.278], [0.745, 3.134, 7.7], [3.829, 10.494, 10.786], [5.197, 6.683, 21.175], [8.785, 1.726, 19.019], [5.357, 0.674, 17.072], [8.699, 5.629, 17.225], [5.196, 2.799, 22.648], [6.908, 8.354, 18.423], [3.446, 4.095, 22.278], [1.511, 0.516, 17.044], [1.697, 2.799, 22.651], [6.948, 9.346, 22.276], [10.447, 0.316, 20.89], [6.946, 2.845, 20.694], [5.01, 1.035, 15.149], [5.199, 8.051, 22.646], [5.196, 10.491, 22.7], [10.431, 4.446, 16.935], [3.444, 2.844, 20.693], [1.605, 5.77, 17.233], [3.446, 9.345, 22.276], [7.026, 9.814, 16.694], [6.944, 4.095, 22.278], [0.058, 3.175, 18.667], [4.996, 9.414, 18.152], [1.638, 7.008, 19.049], [3.446, 0.317, 20.886], [6.986, 1.853, 17.187], [8.694, 6.681, 21.176], [10.45, 8.095, 20.69], [6.917, 7.108, 16.828], [0.024, 1.982, 17.02], [10.447, 9.343, 22.277], [1.852, 4.271, 18.594], [3.448, 5.568, 20.889], [10.432, 6.979, 17.083], [5.206, 1.705, 18.987], [1.696, 6.681, 21.174], [8.941, 1.467, 15.366], [8.783, 4.277, 18.795], [8.606, 4.296, 15.307], [8.697, 8.05, 22.647], [8.696, 10.492, 22.705], [6.958, 3.194, 18.668], [1.639, 1.727, 19.026], [3.455, 6.805, 17.159], [10.447, 2.843, 20.696], [8.65, 0.541, 17.325], [10.367, 8.375, 18.528], [3.509, 2.951, 18.538], [6.925, 4.641, 17.247], [5.198, 1.432, 21.175], [3.448, 8.094, 20.691], [1.696, 5.241, 22.701], [5.196, 5.241, 22.703], [5.188, 5.571, 17.429], [1.696, 1.431, 21.178], [8.698, 2.8, 22.651], [4.706, 4.548, 12.784], [5.149, 4.282, 19.008], [8.693, 5.241, 22.704], [6.945, 5.567, 20.888], [8.545, 9.498, 18.778], [6.95, 8.096, 20.69], [1.696, 8.049, 22.645], [6.949, 0.319, 20.888], [1.697, 10.49, 22.703], [3.437, 8.173, 18.629], [10.445, 4.095, 22.28], [10.278, 9.848, 17.1], [5.278, 6.975, 19.024], [8.628, 6.968, 18.907], [8.698, 1.432, 21.179], [10.444, 5.567, 20.89], [4.164, 3.282, 14.58], [1.927, 9.422, 18.238], [9.987, 0.509, 13.212], [4.05, 3.992, 16.81], [6.156, 3.598, 14.866], [6.678, 8.402, 14.731], [3.061, 3.299, 11.525], [9.914, 3.08, 15.618], [3.376, 1.388, 17.14], [5.587, 0.703, 13.508]]}, "structure_after_r2SCAN": {"cell_angstrom": [10.5, 10.5, 28.0], "elements": "O O O O O O Si O O O O O Si Si O O Si O O Si O O Si Si O O O Si O Si Si O O O O O Si O O O Si O O Si Si Si O Si Si Si Si Si O O Si Si O O O O O Si O O Si O O O O O O O Hf O Hf Hf O Hf Hf Hf O Hf O O O O O O O Hf Hf O Hf Hf O O O O Hf O O O Hf O O O O Hf O O O O O Hf O O O Hf Hf Hf O Hf O O O Hf Hf O O O O O O O O O O Hf Hf O O O Hf O Dy O O O O Dy O Al O Al", "tags": "1101110100001111010000111111010101100110101000101111100111111001100000012111212122221221212121112122112121121112211121111222212211221222212111221111111111", "positions_angstrom": [[8.639, 5.266, 10.081], [4.684, 9.68, 13.105], [5.738, 10.232, 6.407], [7.198, 5.208, 13.064], [1.918, 5.202, 12.879], [4.728, 2.288, 10.015], [6.43, 6.566, 7.636], [0.509, 7.055, 9.67], [1.25, 0.537, 7.521], [0.655, 1.933, 5.4], [3.642, 8.702, 6.846], [6.142, 5.999, 9.157], [5.67, 5.833, 12.884], [3.969, 6.978, 10.711], [10.022, 1.345, 9.221], [5.419, 6.699, 14.237], [0.728, 7.141, 8.037], [2.192, 1.753, 9.589], [9.621, 7.134, 5.49], [8.644, 1.46, 8.375], [10.139, 5.967, 7.794], [3.02, 0.403, 5.728], [2.141, 4.629, 11.385], [8.531, 1.167, 13.741], [9.799, 6.778, 11.88], [7.219, 0.19, 13.622], [0.554, 3.446, 14.358], [1.045, 4.98, 14.186], [0.461, 9.756, 5.295], [9.812, 7.332, 13.398], [0.999, 1.764, 8.557], [3.157, 8.086, 11.587], [2.16, 6.698, 7.384], [0.339, 8.578, 13.646], [8.127, 2.67, 13.221], [4.944, 6.432, 6.921], [1.363, 0.512, 5.904], [7.77, 2.93, 9.054], [0.638, 4.654, 10.735], [7.773, 0.113, 8.149], [3.698, 1.121, 9.662], [8.379, 9.39, 5.978], [10.371, 6.085, 14.298], [7.14, 9.61, 7.035], [4.124, 10.233, 6.785], [3.674, 7.267, 7.556], [6.159, 4.035, 10.866], [10.28, 2.947, 6.385], [0.751, 10.141, 13.624], [7.444, 3.944, 14.059], [3.404, 9.602, 12.066], [7.247, 4.423, 9.719], [2.102, 5.249, 15.384], [0.056, 8.493, 7.441], [9.87, 8.713, 5.988], [4.768, 3.227, 11.407], [1.325, 0.203, 15.054], [2.027, 10.258, 12.636], [3.106, 5.632, 10.602], [8.387, 7.782, 13.983], [5.038, 2.108, 12.619], [9.252, 5.818, 6.438], [8.962, 2.128, 6.923], [5.357, 6.761, 11.569], [10.099, 5.928, 10.52], [9.746, 4.379, 5.794], [3.961, 7.389, 9.151], [6.796, 8.162, 7.699], [7.65, 5.815, 6.843], [4.055, 0.388, 8.278], [0.745, 3.134, 7.7], [3.793, 10.477, 10.782], [5.097, 6.82, 21.095], [8.691, 1.85, 18.949], [5.255, 0.764, 17.002], [8.602, 5.717, 17.139], [5.096, 2.936, 22.569], [6.809, 8.453, 18.34], [3.346, 4.232, 22.199], [1.418, 0.609, 16.967], [1.597, 2.937, 22.571], [6.848, 9.484, 22.196], [10.347, 0.454, 20.81], [6.846, 2.983, 20.614], [4.908, 1.06, 15.079], [5.099, 8.189, 22.566], [5.096, 10.629, 22.621], [10.34, 4.549, 16.866], [3.345, 2.982, 20.614], [1.491, 5.886, 17.147], [3.347, 9.483, 22.196], [6.927, 9.902, 16.645], [6.844, 4.233, 22.199], [-0.031, 3.289, 18.587], [4.881, 9.515, 18.065], [1.528, 7.122, 18.975], [3.347, 0.455, 20.807], [6.88, 1.947, 17.126], [8.595, 6.819, 21.097], [10.35, 8.233, 20.61], [6.835, 7.217, 16.744], [-0.06, 2.082, 16.956], [10.347, 9.48, 22.198], [1.771, 4.387, 18.501], [3.348, 5.705, 20.81], [10.32, 7.095, 16.996], [5.103, 1.821, 18.915], [1.596, 6.819, 21.094], [8.865, 1.492, 15.314], [8.686, 4.391, 18.715], [8.523, 4.307, 15.261], [8.597, 8.188, 22.568], [8.596, 10.63, 22.626], [6.853, 3.311, 18.582], [1.542, 1.842, 18.958], [3.353, 6.891, 17.092], [10.348, 2.98, 20.617], [8.537, 0.632, 17.277], [10.265, 8.473, 18.452], [3.412, 3.066, 18.446], [6.828, 4.749, 17.168], [5.098, 1.57, 21.096], [3.348, 8.232, 20.612], [1.596, 5.378, 22.622], [5.096, 5.379, 22.623], [5.086, 5.669, 17.32], [1.597, 1.569, 21.098], [8.598, 2.938, 22.571], [4.667, 4.546, 12.761], [5.037, 4.405, 18.918], [8.593, 5.378, 22.625], [6.845, 5.705, 20.809], [8.435, 9.606, 18.726], [6.85, 8.233, 20.611], [1.596, 8.187, 22.565], [6.849, 0.457, 20.808], [1.598, 10.628, 22.624], [3.343, 8.267, 18.548], [10.346, 4.233, 22.2], [10.181, 9.964, 17.072], [5.184, 7.087, 18.943], [8.529, 7.08, 18.833], [8.599, 1.57, 21.1], [10.344, 5.705, 20.811], [4.1, 3.28, 14.502], [1.847, 9.517, 18.143], [9.908, 0.502, 13.166], [3.988, 4.067, 16.707], [6.097, 3.574, 14.826], [6.585, 8.439, 14.672], [3.031, 3.291, 11.524], [9.84, 3.126, 15.551], [3.273, 1.496, 17.06], [5.512, 0.69, 13.456]]}, "notes_on_the_results": {"known_limit": "Where our DFT code holds a lanthanide's 4f shell in the core, it uses pslibrary's PAW files with an added f projector. That projector was set by agreement with VASP, so a repeat in VASP isn't wholly independent. "}, "run_times": ["melt and quench of 2 cells with the learned potential PET-MAD, 64 runs (154 atoms): 1,965 to 4,939 s each on 4 vCPUs (AMD EPYC, Intel Xeon).", "r²SCAN relaxation in our DFT code, 126 runs (154 atoms): 100 to 594 s each on 16 vCPUs (AMD EPYC, Intel Xeon).", "HSE06 single point in our DFT code, 4 runs (154 atoms): 413 to 609 s each on 16 vCPUs (AMD EPYC)."]}